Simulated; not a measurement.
{"formula": "Rb5RuO4F2", "space_group": "Amm2", "property": "Bader charges", "method": {"name": "r²SCAN, with Bader's analysis of the density", "program": "our DFT code", "known_error": "In our tests on over 100 crystals, our DFT code's and VASP's mean charges of an element differed by 0.01 e in the median, and by about 0.3 e at most, in perchlorates, where our DFT code's match a calculation with all the electrons."}, "notes": ["A Bader charge is not an oxidation state: in a salt it's usually smaller, and in an alloy it also counts how the atoms share the space.", "Our own script averages the atoms' charges, and gives any maximum of the density on a bond between two like atoms of a non-metal or metalloid to those atoms.", "The remaining notes are on the crystal's structure and ground state.", "r²SCAN can choose the wrong magnetic order, or give one to a crystal that really has none."], "caution": "The crystal's structure or ground state is in some doubt; see the notes after the results.", "structure": {"cell": {"a": 8.058, "b": 9.935, "c": 6.645}, "sites": [["Rb", "2a", 0, 0, 0], ["Rb", "8f", 0.2628, 0.1871, 0.4815], ["Ru", "2b", 0.5, 0, 0.982], ["O", "4c", 0.3192, 0, 0.1491], ["O", "4e", 0.5, 0.142, 0.8055], ["F", "4d", 0, 0.2204, 0.7419]], "relaxed_in": "r²SCAN", "starting_structure": "a calculated one from the Alexandria database"}, "values": {"mean_charges_e": {"Rb": 0.86, "Ru": 1.81, "O": -1.09, "F": -0.88}, "mean_basin_volumes_Å3": {"Rb": 26.3, "Ru": 14.5, "O": 18.8, "F": 18.5}}, "ground_state": {"method": "r²SCAN", "program": "our DFT code", "energy_above_hull_meV_per_atom": 49, "magnetic_order": "antiferromagnetic", "kind_of_order_is_decided_in_this_method": false}, "notes_on_the_results": {"notes": ["The basins leave out 3% of the cell, where the density is under 0.001 electrons per bohr³.", "The remaining notes are on the crystal's structure and ground state.", "The magnetic order is undecided, since the lowest states are too close to rank with confidence.", "Without a U, the gap in r²SCAN of a compound with moments on an open d shell can be several times too narrow.", "The ground state leaves out spin–orbit coupling, which is strong on Ru, and can change or remove the moments, and with them the order and any gap."]}, "run_times": {"this_property": ["Our DFT code, r²SCAN single point with Bader charges (24 atoms, 72 k-points, spin-polarised): 1.9 min on 16 vCPUs (Intel Xeon)."]}}